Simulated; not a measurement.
{"title": "Electromigration barriers: the Au adatom on AuAl2(111)", "crystal": {"formula": "AuAl2", "structure": "fluorite", "space group": "Fm-3m (225)", "r²SCAN conventional cell's edges in Å, and its angles": [6.012, 6.012, 6.012, 90.0, 90.0, 90.0]}, "face": "An ideal cut, bare and relaxed, with no search for a reconstruction or segregation. It has Al outermost. Of this plane's 3 ideal cuts it's the lowest in r²SCAN, at the exact composition. Of the 5 densest lattice planes that were compared, this has the lowest r²SCAN surface energy, as the mean of a cut's two sides. Those cuts are all between whole layers. A face with only part of its top layer wasn't among them, and can be lower.", "method": "Plane-wave PAW DFT, in a periodic slab of 81 atoms, 8.5 Å thick, with its lowest layers held, about 15 Å of vacuum and a dipole correction, at the perfect crystal's lattice at 0 K, with no spin–orbit coupling or zero-point energy. The learned potential PET-MAD proposed the starting structures, and gives none of the values. Structures and vibrations are r²SCAN's, without spin, with 0.25 eV of Gaussian smearing and k-points about 0.25 Å⁻¹ apart. Energies are single points on an interpolated mesh that is twice as fine, extrapolated from 0.15 eV of smearing to none, each with a search for lower electronic and magnetic states at 0.28 Å⁻¹. PBEsol and RPBE take those structures, scaled to their own volumes of the crystal. The smooth cutoff's middle is 420 eV in r²SCAN and 360 eV in the others.", "lab_check": "This method missed its lab check. The main method differed from 11 measured barriers of a metal's own adatom, on faces of Al, Cu, Ir, Rh and W, by 22% on average (9 too high), and gave no value for 1 more. Our limit for passing is 20%. Vacancies, formation energies and compounds' faces are unchecked.", "our_tests": "In r²SCAN, on pure metals, larger slabs moved 47 defects' easiest barriers on average by 5% of their mean size (0.29 eV at most, and 8 by over 10%), their formation energies by 10% (0.22 eV, and 22), and 39 activation energies by 4% (0.28 eV, and 7). Denser k-points moved barriers and activation energies by under 1% on average, and δD's prefactor by up to twofold. Compounds' faces weren't tested so. A search can miss a lower form or route. ", "about": "As this defect travels it carries 1 Au atom with it. A migration barrier is the highest saddle of the lowest route found on which the defect advances without end, over the lowest form that has the same atoms, which needn't lie on that route. How much it carries depends on its number too, so the activation energy adds its formation energy, with atoms taken from or given to the bulk. That is an effective energy at 300 °C, with the chemical potentials that the bulk's single defects set at the exact composition. δD is its number per area in equilibrium, with its vibrations' entropy, times its diffusion coefficient and an atom's volume, on a terrace with no steps or thermal expansion. Neither δD nor the activation energy is given where it forms for under 0.15 eV in this slab, since a face with so cheap a defect wouldn't stay as it was cut. Rates are from classical harmonic transition-state theory, with the forms in equilibrium with each other, and are poor for barriers under about 0.15 eV. All methods use r²SCAN's vibrations of all the free atoms, in which any mode under 0.3 THz counts as that, but for a saddle's unstable one. Diffusion is that of a walk on the listed hops. A hop with no prefactor of its own takes that of r²SCAN's limiting one, and a form with no vibrations of its own takes the entropy of r²SCAN's lowest. The walk's count of parallel paths can be threefold off. The temperatures stand for a working chip, an accelerated test and the hottest step in making its wiring, at zero pressure. The current's force isn't calculated here. Lengths are in Å, volumes in Å³, charges in e and moments in μB. Bader charges are rough, and are left out where the program found their basins unstable.", "search": {"about": "The potential tried the extra atom's hops, alone and in exchange with a neighbour. The defect could have at most two further misplaced atoms or empty sites, within about 5 Å, and no deeper than 1.6 Å. It sought no saddle over 7 eV. r²SCAN screened the likely hops by single points, and refined the lowest routes by climbing-image elastic bands.", "on the potential": {"forms": 3, "elastic bands": 10}, "in r²SCAN": {"single points": 5, "relaxations": 1, "elastic bands": 1}}, "effective formation energy of its lowest form, eV": {"PBEsol": 0.3}, "supercell": [[6.3768, -11.0449, 0.0], [6.3768, 11.0449, 0.0], [0.0, 0.0, 24.0]], "top layers of the clean face, in r²SCAN": {"Al": {"mean Bader charge": 1.75}, "Au": {"mean Bader charge": -3.54}}, "forms, with energies over each method's lowest": [{"form": 1, "energy, eV": {"r²SCAN": 0.0, "PBEsol": 0.0, "RPBE": 0.0}, "in r²SCAN": {"parts": [{"part": "Au adatom", "height over the top": 0.94, "straight beneath": "Al, 2.6 down", "neighbours": {"Al": "3 at 2.58, 1 at 2.60", "Au": "3 at 2.94"}, "Bader charge": -1.37}], "structure": {"elements, in order": "Al18Au9Al36Au19", "positions": [[0.0, 0.0, 6.5], [2.1256, 1.2272, 8.2355], [2.1256, 3.6816, 6.5], [4.2512, 4.9089, 8.2355], [4.2512, 7.3633, 6.5], [6.3768, 8.5905, 8.2355], [2.1256, -3.6816, 6.5], [4.2512, -2.4544, 8.2355], [4.2512, 0.0, 6.5], [6.3768, 1.2272, 8.2355], [6.3768, 3.6816, 6.5], [8.5024, 4.9089, 8.2355], [4.2512, -7.3633, 6.5], [6.3768, -6.1361, 8.2355], [6.3768, -3.6816, 6.5], [8.5024, -2.4544, 8.2355], [8.5024, 0.0, 6.5], [10.628, 1.2272, 8.2355], [4.2512, 2.4544, 7.3678], [6.3768, 6.1361, 7.3678], [2.1256, -1.2272, 7.3678], [6.3768, -1.2272, 7.3678], [8.5024, 2.4544, 7.3678], [4.2512, -4.9089, 7.3678], [8.5024, -4.9089, 7.3678], [10.628, -1.2272, 7.3678], [6.3768, -8.5905, 7.3678], [4.2542, 2.4579, 9.9364], [0.01, 0.0083, 11.7186], [2.1223, 1.2293, 13.3039], [4.2669, 2.4677, 15.1667], [6.3772, 6.1361, 9.9512], [2.1237, 3.6692, 11.7186], [4.2636, 4.8818, 13.4885], [6.3681, 6.1411, 14.9935], [2.1241, -1.2311, 9.9365], [4.2552, 7.3612, 11.69], [6.4064, 8.5937, 13.4887], [2.122, -1.2472, 15.1666], [6.3657, -1.2208, 9.9465], [2.1236, -3.6826, 11.7397], [4.215, -2.4513, 13.4887], [6.3836, -1.2313, 14.9306], [8.5007, 2.4575, 9.951], [4.2369, 0.0084, 11.719], [6.356, 1.2568, 13.4887], [8.499, 2.4499, 14.9938], [4.2477, -4.9088, 9.951], [6.3769, 3.6839, 11.7399], [8.4992, 4.9107, 13.5006], [4.2533, -4.9037, 14.9936], [8.501, -4.919, 9.9463], [4.2471, -7.3608, 11.7396], [6.3579, -6.1628, 13.4882], [8.499, -4.8949, 14.9301], [10.636, -1.2206, 9.9463], [6.369, -3.6837, 11.6901], [8.4992, -2.4526, 13.4515], [10.6141, -1.231, 14.9302], [6.3708, -8.5869, 9.9365], [8.5004, 0.0078, 11.6901], [10.6417, 1.2571, 13.4882], [6.3531, -8.5769, 15.1667], [2.1238, 1.2287, 10.7798], [-0.0158, -0.0038, 14.3037], [4.2509, 4.9031, 10.8586], [2.1216, 3.6973, 14.3036], [6.3817, 8.5942, 10.8586], [4.2538, 7.3619, 14.2719], [4.2427, -2.4508, 10.8586], [2.1221, -3.6775, 14.3584], [6.3696, 1.2328, 10.8585], [4.2592, -0.0047, 14.3042], [8.5005, 4.9101, 10.8636], [6.3717, 3.6823, 14.3587], [6.3736, -6.1415, 10.8582], [4.2496, -7.3624, 14.3582], [8.5007, -2.4534, 10.8305], [6.3676, -3.6827, 14.272], [10.6313, 1.233, 10.8582], [8.4986, 0.0083, 14.2722], [2.1212, 1.2301, 15.9002]]}}}], "hops, with energies likewise": [{"hop": 1, "from form": 1, "to form": 1, "moves": ["Au goes 4.25 Å"], "saddle, eV": {"r²SCAN": 0.83, "PBEsol": 1.0, "RPBE": 0.57}, "r²SCAN Vineyard prefactor from form 1, THz": 2.6}], "directions": {"in any direction": {"the hops in one period of r²SCAN's route, each in some orientation and sense": [1], "limiting hop": {"r²SCAN": 1, "PBEsol": 1, "RPBE": 1}, "migration barrier, eV": {"r²SCAN": 0.83, "PBEsol": 1.0, "RPBE": 0.57, "spread": "0.43 eV, or 53% of their mean size"}, "activation energy, with its formation, eV": {"r²SCAN": 1.1, "PBEsol": 1.29, "RPBE": 0.72, "spread": "0.57 eV, or 55% of their mean size"}, "rates": {"r²SCAN unstable mode, i THz": 0.9, "r²SCAN Vineyard prefactor from form 1, in the fixed cell, THz": 2.6, "log10 of the passages over one such saddle each way, per second, over the number of defects in the lowest form": {"100 °C": {"r²SCAN": 1.2, "PBEsol": -1.0, "RPBE": 4.7, "spread": 5.7}, "300 °C": {"r²SCAN": 5.1, "PBEsol": 3.7, "RPBE": 7.4, "spread": 3.7}, "400 °C": {"r²SCAN": 6.2, "PBEsol": 5.0, "RPBE": 8.2, "spread": 3.2}}}, "log10 of the defect's own diffusion coefficient at 300 °C, in cm²/s": {"r²SCAN": -9.5, "PBEsol": -10.9, "RPBE": -7.2}, "log10 of δD, in cm³/s": {"100 °C": {"r²SCAN": -25.4, "PBEsol": -27.9, "RPBE": -20.3, "spread": 7.6}, "300 °C": {"r²SCAN": -20.2, "PBEsol": -21.8, "RPBE": -16.9, "spread": 4.9}, "400 °C": {"r²SCAN": -18.8, "PBEsol": -20.1, "RPBE": -16.0, "spread": 4.1}}, "limiting saddle, in r²SCAN": {"moving atoms": [{"element": "Au", "off the straight line": 1.04, "neighbours": {"Al": "1 at 2.46, 2 at 3.39", "Au": "1 at 2.71"}, "Bader charge": -0.66}], "structure": {"elements, in order": "Al18Au9Al36Au19", "positions": [[0.0, 0.0, 6.5], [2.1256, 1.2272, 8.2355], [2.1256, 3.6816, 6.5], [4.2512, 4.9089, 8.2355], [4.2512, 7.3633, 6.5], [6.3768, 8.5905, 8.2355], [2.1256, -3.6816, 6.5], [4.2512, -2.4544, 8.2355], [4.2512, 0.0, 6.5], [6.3768, 1.2272, 8.2355], [6.3768, 3.6816, 6.5], [8.5024, 4.9089, 8.2355], [4.2512, -7.3633, 6.5], [6.3768, -6.1361, 8.2355], [6.3768, -3.6816, 6.5], [8.5024, -2.4544, 8.2355], [8.5024, 0.0, 6.5], [10.628, 1.2272, 8.2355], [4.2512, 2.4544, 7.3678], [6.3768, 6.1361, 7.3678], [2.1256, -1.2272, 7.3678], [6.3768, -1.2272, 7.3678], [8.5024, 2.4544, 7.3678], [4.2512, -4.9089, 7.3678], [8.5024, -4.9089, 7.3678], [10.628, -1.2272, 7.3678], [6.3768, -8.5905, 7.3678], [4.2548, 2.4524, 9.9366], [0.0045, 0.0057, 11.7011], [2.1391, 1.2178, 13.4523], [4.2904, 2.4318, 15.1358], [6.3798, 6.1366, 9.9474], [2.1263, 3.6813, 11.6412], [4.266, 4.9019, 13.4522], [6.3683, 6.1323, 14.9644], [2.1267, -1.2301, 9.9475], [4.2485, 7.3565, 11.7011], [6.3755, 8.5913, 13.4786], [2.1246, -1.2179, 14.9644], [6.3751, -1.2247, 9.9464], [2.125, -3.6813, 11.7073], [4.249, -2.4485, 13.4847], [6.3721, -1.2188, 14.9614], [8.4994, 2.4546, 9.9464], [4.2489, 0.0028, 11.7084], [6.3618, 1.2359, 13.4761], [8.4927, 2.4543, 14.9614], [4.2472, -4.9065, 9.9484], [6.3732, 3.6822, 11.7084], [8.4961, 4.9078, 13.4847], [4.2422, -4.9037, 14.9806], [8.5011, -4.9069, 9.94], [4.2509, -7.3646, 11.7113], [6.3336, -6.1111, 13.4627], [8.506, -4.8946, 14.9847], [10.6258, -1.2259, 9.9429], [6.3778, -3.6808, 11.7114], [8.4945, -2.4551, 13.4695], [10.6246, -1.2252, 14.9418], [6.3745, -8.5904, 9.94], [8.5004, 0.0012, 11.6907], [10.6246, 1.2343, 13.4695], [6.3662, -8.6008, 14.9846], [2.1283, 1.2241, 10.8392], [0.0016, 0.0073, 14.2949], [4.2552, 4.9081, 10.8392], [2.0906, 3.7018, 14.1714], [6.375, 8.5915, 10.8488], [4.2456, 7.3582, 14.2949], [4.2509, -2.4544, 10.8518], [2.1211, -3.6791, 14.3041], [6.3743, 1.2286, 10.8482], [4.2459, 0.0143, 14.3094], [8.5022, 4.9091, 10.8518], [6.3618, 3.6791, 14.3094], [6.3715, -6.133, 10.8477], [4.2468, -7.3619, 14.3154], [8.5019, -2.4556, 10.8428], [6.3734, -3.6785, 14.3155], [10.6287, 1.2282, 10.8428], [8.4973, 0.0029, 14.278], [2.7123, 3.3432, 16.788]]}}}}, "for reference, copper's adatom on (111), calculated alike": {"migration barrier, eV": {"r²SCAN": 0.05, "PBEsol": 0.05, "RPBE": 0.05}, "activation energy, with its formation, eV": {"r²SCAN": 0.94, "PBEsol": 0.99, "RPBE": 0.75}}, "doubts": ["Some of these results are doubtful; see the notes after them."], "notes_on_the_results": {"doubts": ["In r²SCAN the Al adatom on (111) forms for under 0.15 eV, so in equilibrium this face wouldn't stay as it was cut."]}, "run_times": ["r²SCAN relaxation of the crystal, and its stresses in each functional, in the DFT code (3 atoms): 24 s on 16 vCPUs (AMD EPYC).", "r²SCAN relaxation of the clean face in the DFT code (9 atoms): 8 s on 16 vCPUs (AMD EPYC).", "r²SCAN relaxation, 2 runs (81 to 82 atoms): 10 to 16 s each on one H100.", "r²SCAN single point, with a search for lower electronic states, in the DFT code, 3 runs (81 to 82 atoms): 20 to 24 s each on one H100.", "PBEsol single point, with a search for lower electronic states, in the DFT code, 3 runs (81 to 82 atoms): 15 to 24 s each on one H100.", "RPBE single point, with a search for lower electronic states, in the DFT code, 3 runs (81 to 82 atoms): 14 to 17 s each on one H100.", "r²SCAN vibrations in the DFT code (81 atoms): 38 s on one H100.", "search for forms and paths on a learned potential, 2 runs (82 atoms): 160 to 257 s each on 16 vCPUs (AMD EPYC, Intel Xeon).", "r²SCAN single points on proposed structures in the DFT code, 2 runs (82 atoms): 79 to 96 s each on 16 vCPUs (AMD EPYC, Intel Xeon).", "r²SCAN climbing-image elastic band in the DFT code (82 atoms): 29 s on one H100.", "r²SCAN vibrations, for some of the atoms, in the DFT code, 5 runs (82 atoms): 827 to 3,604 s each on 16 vCPUs (AMD EPYC, Intel Xeon)."]}